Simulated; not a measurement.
{"formula": "C12H7Cl3", "space_group": "Cc", "property": "band gap", "method": {"name": "HSE06, without phonons or spin–orbit coupling, but for the values that name the coupling", "program": "dft", "known_error": "In our tests on crystals of molecules or rare-gas atoms, HSE06's gap was 2 to 4.6 eV narrower than our G₀W₀'s and 3.8 narrower than one measured band gap, though 0.3 above one edge of absorption."}, "notes": ["HSE06's band edges were sought on its k-mesh, at points where the ground state's bands lie at or near their edges, and where its own levels pointed to a narrower gap. So a place that symmetry doesn't fix is usually taken from those bands, and is only rough.", "Coordinates of k are in the reciprocal axes of the conventional cell."], "values": {"band_gap_eV": 4.04, "gap_type": "indirect", "valence_top_at": "zone-boundary point k = (0, 1, 0)", "conduction_bottom_at": "near k = (0.51, 0, 0.09)", "least_direct_gap_eV": 4.36, "least_direct_gap_at": "zone-boundary point k = (0, 1, 0)", "band_gap_with_spin_orbit_eV": 4.04}, "structure": {"cell": {"a": 3.788, "b": 17.282, "c": 15.627, "beta": 94.41}, "sites": [["C", "4a", 0, 0.0005, 0], ["C", "4a", 0.047, 0.0589, 0.0607], ["C", "4a", 0.105, 0.0139, 0.9183], ["C", "4a", 0.1321, 0.2665, 0.1016], ["C", "4a", 0.1683, 0.3158, 0.1726], ["C", "4a", 0.1913, 0.1306, 0.0407], ["C", "4a", 0.2423, 0.189, 0.1097], ["C", "4a", 0.2569, 0.0836, 0.8968], ["C", "4a", 0.2959, 0.142, 0.9578], ["C", "4a", 0.3191, 0.29, 0.2512], ["C", "4a", 0.3975, 0.1649, 0.1894], ["C", "4a", 0.4377, 0.2144, 0.2592], ["H", "4a", 0.0602, 0.3061, 0.8199], ["H", "4a", 0.3448, 0.0915, 0.8331], ["H", "4a", 0.3441, 0.3295, 0.3051], ["H", "4a", 0.3819, 0.4459, 0.0158], ["H", "4a", 0.4182, 0.1961, 0.9413], ["H", "4a", 0.4878, 0.1055, 0.1961], ["H", "4a", 0.4648, 0.4513, 0.6247], ["Cl", "4a", 0.0184, 0.4103, 0.1653], ["Cl", "4a", 0.047, 0.0583, 0.3412], ["Cl", "4a", 0.4367, 0.1979, 0.5059]], "relaxed_in": "r²SCAN+rVV10", "starting_structure": "a measured one from the Crystallography Open Database"}, "ground_state": {"method": "r²SCAN+rVV10", "program": "dft", "energy_above_hull_meV_per_atom": 190, "band_gap_eV": 3.33, "magnetic_order": "none"}, "notes_on_the_results": {"notes": ["Spin–orbit coupling doesn't change the gap in r²SCAN on this structure, and so is taken not to change HSE06's."]}, "run_times": {"this_property": ["HSE06 single point with band energies (44 atoms, 12 k-points, bands at 4 k-points): 46 s on 16 vCPUs (Intel Xeon).", "r²SCAN single point (44 atoms, 20 k-points): 19 s on 4 vCPUs (Intel Xeon).", "r²SCAN single point (44 atoms, 96 k-points): 25 s on 16 vCPUs (Intel Xeon).", "r²SCAN single point with band energies, 2 runs (44 atoms, 20 k-points): 10 s (bands at 21 k-points) and 29 s (bands at 68 k-points) on 16 vCPUs.", "r²SCAN+SOC single point with band energies (44 atoms, 20 k-points, with a search for the band edges over many further k-points): 62 s on 16 vCPUs (AMD EPYC).", "Together these used 47 vCPU-minutes.", "Of these, the runs added for a study of the band edges with spin–orbit coupling (methods run: r²SCAN, r²SCAN+SOC) used 35 vCPU-minutes.", "A calculation may also rest on runs that weren't added for it."]}}